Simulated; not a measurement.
{"formula": "Cs2RbH3", "space_group": "I4/mmm", "property": "band gap", "method": {"name": "HSE06, without phonons or spin–orbit coupling, but for the values that name the coupling", "program": "dft", "known_error": "In our tests on 150 semiconductors to which it gave 1 to 4 eV, HSE06 missed the measured gap by 0.3 eV on average, and was up to about 1 eV too narrow in ionic ones."}, "notes": ["Coordinates of k are in the reciprocal axes of the conventional cell."], "values": {"band_gap_eV": 3.36, "gap_type": "direct", "valence_top_at": "zone-boundary point k = (0.5, 0, 0.5)", "conduction_bottom_at": "zone-boundary point k = (0.5, 0, 0.5)", "least_direct_gap_eV": 3.36, "band_gap_with_spin_orbit_eV": 3.36}, "structure": {"cell": {"a": 4.375, "c": 18.516}, "sites": [["Cs", "4e", 0, 0, 0.3326], ["Rb", "2a", 0, 0, 0], ["H", "2b", 0, 0, 0.5], ["H", "4e", 0, 0, 0.1604]], "relaxed_in": "r²SCAN+rVV10", "starting_structure": "a calculated one, made by putting other elements into a structure from the Materials Project or the Crystallography Open Database and relaxing it with the learned potential PET-OMat"}, "ground_state": {"method": "r²SCAN+rVV10", "program": "dft", "energy_above_hull_meV_per_atom": 11, "band_gap_eV": 2.69, "magnetic_order": "none"}, "notes_on_the_results": {"notes": ["Spin–orbit coupling doesn't change the gap in r²SCAN on this structure, and so is taken not to change HSE06's."]}, "run_times": {"this_property": ["HSE06 single point with band energies (6 atoms, 64 k-points, bands at 1 k-point): 13 s on 16 vCPUs (Intel Xeon).", "r²SCAN single point, 2 runs (6 atoms): 7 s (64 k-points) and 7 s (243 k-points) on 4 vCPUs (Intel Xeon).", "r²SCAN single point with band energies, 2 runs (6 atoms, 64 k-points): 6 s (bands at 18 k-points) and 9 s (bands at 55 k-points) on 4 vCPUs (Intel Xeon).", "r²SCAN+SOC single point with band energies (6 atoms, 64 k-points, with a search for the band edges over many further k-points): 6 s on 16 vCPUs (Intel Xeon).", "Together these used 7.0 vCPU-minutes.", "Of these, the runs added for a study of the band edges with spin–orbit coupling (methods run: r²SCAN, r²SCAN+SOC) used 3.5 vCPU-minutes.", "A calculation may also rest on runs that weren't added for it."]}}